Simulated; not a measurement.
{"formula": "TbS2", "space_group": "P2_1/c", "property": "phonon spectrum", "method": {"name": "harmonic phonons by finite displacements in r²SCAN", "program": "Our DFT code for the forces and phonopy 4.13 for the interpolation, with our own scripts for the force constants and sums", "known_error": "In our tests of r²SCAN on insulators without moments, the highest optical frequency at Γ, without any longitudinal shift, was typically 1.3% from the measured one (91 crystals) and the entropy at 298 K 1.2% (62), with nine in ten within about 6 and 4%, but one soft polar mode was 30% too low."}, "notes": ["The force constants are from frozen waves at 8 distinct wavevectors, on a superlattice that is at least 7 Å across.", "The LO–TO splitting is from Born charges and ε∞ found by perturbation theory in our DFT code with r²SCAN.", "On a superlattice under 10 Å across the displacements may be off by 5% or more, since it has few of the long waves on which they rest.", "The sums over the modes are given whether or not the crystal survives to each temperature, and leave out anharmonicity and thermal expansion.", "The sums also lack the part of the 4f electrons that are held in the core.", "An instability between the calculated wavevectors could be missed, as could a weak one to a uniform strain.", "The Debye temperature is that of a Debye spectrum with the same mean frequency, and can lie far from the usual one, which rests on the sound waves.", "The dispersion's lines are in the reciprocal axes of the conventional cell, and run from Γ up to the wave that doubles the primitive cell. A point with * is interpolated, which is least sure for the lowest branches, and can make a real mode imaginary. At ζ = 0 the longitudinal modes have their shift for that direction. On a superlattice under 10 Å across, a low mode with * can be off by half or more, as one was in our test of HfVGe.", "Wavevectors q are in the reciprocal axes of the conventional cell.", "Our tests of these vibrations against measurement had no crystal with a partly filled 4f shell in the core.", "The remaining notes are on the crystal's structure and ground state.", "Tb is calculated as trivalent, with its 4f electrons held in the core, so their moment and levels are left out. Its PAW file is pslibrary's, regenerated with an added f projector that was set by agreement with VASP."], "values": {"has_imaginary_modes": false, "highest_frequency_cm-1": 398, "optical_frequencies_at_gamma_cm-1": [66, 68, 77, 82, 83, 95, 120, 131, 144, 146, 146, 149, 161, 162, 186, 190, 207, 213, 227, 239, 248, 254, 263, 270, 273, 282, 284, 301, 305, 316, 320, 383, 398], "frequencies_at_zone_boundary_cm-1": {"q = (1/2, 0, 0)": [45, 49, 52, 52, 77, 78, 82, 88, 101, 112, 119, 126, 148, 150, 154, 161, 162, 183, 187, 206, 233, 233, 251, 260, 261, 273, 276, 279, 287, 295, 295, 307, 315, 316, 383, 398], "q = (0, 0, 1/2)": [51, 51, 55, 55, 75, 75, 93, 93, 111, 111, 129, 129, 148, 148, 169, 169, 173, 173, 206, 206, 215, 215, 252, 252, 259, 259, 280, 280, 293, 293, 302, 302, 321, 321, 387, 387], "q = (1/2, 0, 1/2)": [61, 61, 64, 64, 77, 77, 94, 94, 115, 115, 124, 124, 142, 142, 164, 164, 169, 169, 197, 197, 227, 227, 246, 246, 274, 274, 283, 283, 289, 289, 303, 303, 317, 317, 386, 386], "q = (1/2, 1/2, 0)": [75, 75, 84, 84, 87, 87, 96, 96, 112, 112, 139, 139, 149, 149, 174, 174, 181, 181, 209, 209, 222, 222, 250, 250, 256, 256, 268, 268, 275, 275, 296, 296, 315, 315, 381, 381], "q = (0, 1/2, 0)": [76, 76, 82, 82, 91, 91, 98, 98, 112, 112, 139, 139, 150, 150, 162, 162, 195, 195, 208, 208, 215, 215, 249, 249, 258, 258, 266, 266, 273, 273, 300, 300, 315, 315, 381, 381], "q = (1/2, 1/2, 1/2)": [78, 78, 83, 83, 88, 88, 94, 94, 120, 120, 131, 131, 142, 142, 176, 176, 185, 185, 218, 218, 219, 219, 250, 250, 252, 252, 265, 265, 288, 288, 290, 290, 313, 313, 381, 381], "q = (0, 1/2, 1/2)": [80, 80, 85, 85, 91, 91, 95, 95, 124, 124, 131, 131, 132, 132, 169, 169, 195, 195, 209, 209, 221, 221, 249, 249, 255, 255, 266, 266, 277, 277, 305, 305, 308, 308, 381, 381]}, "dispersion_cm-1": {"(ζ, 0, 0)": {"ζ = 0": [0, 0, 0, 66, 68, 78, 82, 83, 95, 121, 131, 144, 146, 149, 154, 162, 162, 186, 190, 213, 227, 239, 248, 253, 263, 270, 273, 277, 282, 293, 301, 305, 316, 320, 383, 398], "ζ = 1/4*": [26, 27, 55, 63, 63, 78, 82, 84, 90, 120, 129, 138, 145, 150, 152, 161, 162, 186, 187, 208, 231, 236, 252, 253, 264, 269, 275, 280, 284, 294, 298, 306, 316, 318, 383, 398], "ζ = 1/2": [45, 49, 52, 52, 77, 78, 82, 88, 101, 112, 119, 126, 148, 150, 154, 161, 162, 183, 187, 206, 233, 233, 251, 260, 261, 273, 276, 279, 287, 295, 295, 307, 315, 316, 383, 398]}, "(0, ζ, 0)": {"ζ = 0": [0, 0, 0, 66, 68, 77, 82, 85, 95, 120, 137, 144, 146, 148, 149, 161, 186, 188, 195, 207, 213, 238, 239, 254, 263, 270, 273, 281, 282, 284, 301, 311, 316, 320, 383, 398], "ζ = 1/4*": [45, 52, 68, 81, 85, 87, 88, 103, 121, 124, 128, 132, 138, 151, 153, 170, 176, 188, 204, 205, 208, 229, 245, 254, 254, 270, 273, 276, 281, 283, 292, 311, 314, 317, 379, 392], "ζ = 1/2": [76, 76, 82, 82, 91, 91, 98, 98, 112, 112, 139, 139, 150, 150, 162, 162, 195, 195, 208, 208, 215, 215, 249, 249, 258, 258, 266, 266, 273, 273, 300, 300, 315, 315, 381, 381]}, "(0, 0, ζ)": {"ζ = 0": [0, 0, 0, 66, 68, 78, 82, 83, 95, 130, 131, 144, 146, 149, 149, 162, 186, 190, 190, 212, 213, 227, 239, 248, 263, 270, 273, 282, 283, 291, 301, 305, 316, 320, 383, 398], "ζ = 1/4*": [26, 32, 49, 68, 70, 76, 81, 85, 99, 134, 134, 138, 142, 144, 154, 166, 180, 185, 198, 211, 213, 219, 245, 251, 263, 267, 269, 284, 289, 294, 299, 305, 318, 321, 383, 394], "ζ = 1/2": [51, 51, 55, 55, 75, 75, 93, 93, 111, 111, 129, 129, 148, 148, 169, 169, 173, 173, 206, 206, 215, 215, 252, 252, 259, 259, 280, 280, 293, 293, 302, 302, 321, 321, 387, 387]}}, "density_of_states": {"bin_width_cm-1": 20, "percent_of_modes": [0, 1, 2, 8, 11, 5, 9, 4, 7, 4, 6, 4, 8, 10, 8, 8, 0, 0, 1, 5]}, "mean_frequency_cm-1": 197, "mean_frequency_by_element_cm-1": {"Tb": 105, "S": 243}, "debye_temperature_of_the_mean_frequency_K": 378, "widest_gap_cm-1": 56, "branch_groups": [{"branches": 34, "range_cm-1": [0, 322], "kinetic_energy_percent": {"S": 65, "Tb": 35}}, {"branches": 2, "range_cm-1": [378, 398], "kinetic_energy_percent": {"S": 100}}], "zero_point_energy_meV_per_atom": 36.6, "vibrational_free_energy_meV_per_atom": {"50 K": 36, "100 K": 33, "200 K": 16, "298 K": -11, "600 K": -136, "1000 K": -360}, "vibrational_entropy_J_per_K_mol_atoms": {"50 K": 3.0, "100 K": 9.7, "200 K": 21.9, "298 K": 30.7, "600 K": 47.3, "1000 K": 59.9}, "isochoric_heat_capacity_J_per_K_mol_atoms": {"50 K": 6.1, "100 K": 13.8, "200 K": 20.7, "298 K": 22.8, "600 K": 24.4, "1000 K": 24.7}, "isochoric_specific_heat_at_298_K_J_per_g_K": 0.307, "mean_on_site_force_constant_N_per_m": {"Tb": 123, "S": 122}, "rms_displacement_along_one_axis_at_298_K_Å": {"Tb": 0.081, "S": 0.085}, "rms_displacement_along_one_axis_at_0_K_Å": {"Tb": 0.034, "S": 0.05}, "rms_displacement_by_axis_at_298_K_Å": {"Tb": {"a": 0.083, "b": 0.079, "c": 0.081}, "S": {"a": 0.082, "b": 0.088, "c": 0.084}}}, "structure": {"cell": {"a": 7.911, "b": 3.918, "c": 7.863, "beta": 90.13}, "sites": [["Tb", "4e", 0.2249, 0.2116, 0.3709], ["S", "4e", 0.1315, 0.7385, 0.1256], ["S", "4e", 0.4967, 0.6604, 0.3897]], "relaxed_in": "r²SCAN", "starting_structure": "a calculated one from the Materials Project"}, "ground_state": {"method": "r²SCAN", "program": "our DFT code", "energy_above_hull_meV_per_atom": 0, "magnetic_order_without_4f_moments": "none"}, "notes_on_the_results": {"notes": ["The optical frequencies at Γ are without the shift of the longitudinal modes, which takes none above the highest.", "The zone's boundary is listed only where a wave doubles the cell. The softest mode there has 85% of its kinetic energy on Tb and 15% on S, and moves the atoms mostly along c.", "The remaining notes are on the crystal's structure and ground state.", "At its size, the gap in r²SCAN is typically 20 to 40% too narrow, by our tests, and can be under half the real one."]}, "run_times": {"this_property": ["Our DFT code, r²SCAN single point, 82 runs: from 13 s (12 atoms, 256 k-points) to 61 s (24 atoms, 128 k-points) on 16 vCPUs, summing to 54 min.", "Our DFT code, r²SCAN DFPT permittivity and Born charges with their ground state (12 atoms, 90 k-points, 360-point k-mesh for the field's response in a reduced basis, 1,440-point k-mesh for the sum of the electric susceptibility): 3.4 min on 16 vCPUs (AMD EPYC).", "phonopy, phonon spectrum and thermal properties from given force constants (12 atoms): 6 s on 4 vCPUs (Intel Xeon).", "phonopy, phonon density of states from given force constants (12 atoms): 3 s on 4 vCPUs (Intel Xeon).", "phonopy, phonon dispersion from given force constants (12 atoms): 1 s on 4 vCPUs (Intel Xeon).", "Together these used 15 vCPU-hours."]}}